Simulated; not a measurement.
{"subject": "Diffusion of P along the coincidence interface of Rh(111) with bcc Ta(110)", "series": ["Solutes and the host's own atoms diffusing along the coincidence interface of Rh(111) with bcc Ta(110), in which the moving element changes", "Diffusion of P along interfaces of Rh (fcc), in which the liner or cap changes"], "method": "Plane-wave PAW r²SCAN, at a cutoff of 450 eV, with no spin–orbit coupling, zero-point energy, tunnelling or entropy. The periodic cell has 124 sites and one defect, 8.1 Å from its images. Its size is fixed, as are the atoms at its second interface, 15.5 Å away through the Rh and 9.4 Å on the other side. The perfect crystal's cell has 108 sites, and meshes that are about as dense. A learned potential proposed the defect's forms and the hops between them, some of several atoms at once, from 4.5 Å into the Rh, where heights are negative, to 1.0 Å beyond the interface. The guest wasn't tried on the sites of the Ta or inside that, where it may lie lower. An optimiser of ours then relaxed on r²SCAN's forces the forms that might be lowest, and the forms and saddles of the lowest routes, aiming at 0.03 eV/Å, on 5 k-points and with a Gaussian smearing of 0.25 eV. Those runs had no spin. It passed by those of the host's hops that the potential, corrected by the case's DFT results, put about 0.3 eV or more under their route's top. Hops in which atoms pass from site to site in a ring round the cell were left out. Each relaxed hop was traced from end to end, in steps that move no atom by more than about 1 Å, so a short one may have no points but its ends and its top. No frequencies were calculated. Each energy is a single point on 32 k-points, with a search for lower electronic states, extrapolated from a smearing of 0.15 eV. There the program solves a few k-points and interpolates to the rest, and the search's trials take a coarser mesh. The other methods are such single points on r²SCAN's deciding structures, on 32 k-points, scaled to their own volume of Rh: PBEsol (360 eV, lengths × 0.9943) and RPBE (360 eV, lengths × 1.0142). Lengths, charges and moments are r²SCAN's. A route is a chain of hops that carries P on without end, at least partly along the named direction, and its migration barrier is its highest point over that defect's lowest form. A guest and its vacancy or extra atom travel together, within about half the cell's width, so routes on which they part are left out. Each activation energy counts from the lowest state in its own cell, so where the interface binds the mover it can have a higher one than the crystal and still carry more. An activation energy adds the cost of forming that defect from the lowest state of P in the same cell, with the host's atoms taken from or given to the perfect crystal.", "known_errors": "In random cases without a gap, a second search, twice as hard and on another potential, changed the easiest direction's value by 0.03 eV on average (2% of the mean value), and by over 0.1 eV in 4 of 32, and the other direction's by 0.02 eV on average (1% of the mean value), and by over 0.1 eV in 3 of 32. In tests, mostly of metals' grain boundaries, a new search in a cell of about twice the area changed the easiest direction's value by 0.15 eV on average (8% of the mean value), and by over 0.1 eV in 7 of 12, and the other direction's by 0.13 eV on average (6% of the mean value), and by over 0.1 eV in 3 of 11. One ordered boundary or interface at 0 K isn't a real one, which is more disordered and has many routes.", "lab_check": "This sort missed its lab check, of activation energies along wires' interfaces. Differences between liners or caps were off by 0.39 eV, or 128% of their measured size. Real liners and caps are often amorphous, and ours are crystals.", "clean_interface": {"method": "r²SCAN", "surface_cells_of_wire_and_partner": [6, 5], "angle_between_their_shortest_lattice_vectors_deg": 19.5, "wire_strain_percent": 0, "partner_principal_strains_percent": [-0.4, -2.4], "wire_thickness_A": 15.5, "partner_thickness_A": 9.3, "wire_atoms_in_a_full_layer": 12, "wire_atoms_added_at_the_interface": 0, "wires_outer_layers": [{"atoms": 12, "spacing_from_the_partners_first_layer_A": 2.26}], "pairs_across_the_interface": {"Rh-Ta": {"shortest_A": 2.46, "within_3.74_A": {"pairs_per_nm2": 56.0, "mean_A": 2.99}}}, "work_of_separation_J_m2": 5.4, "work_of_parting_one_layer_within_the_wire_J_m2": 3.47, "found_by": "learned potentials' searches over translations and the number of the wire's atoms, with the lowest forms relaxed in r²SCAN. The orientation and termination were chosen, and the interface was kept sharp."}, "doubts": ["Some of these results are doubtful; see the notes after them."], "in_the_perfect_crystal": [{"defect": "P on a site", "searched": {"PET-MAD": {"starts": 5, "forms": 1}, "r²SCAN": {"forms": 1}}, "forms": [{"form": "A", "P": {"neighbours_A": {"Rh": [2.61, 2.62, 2.63, 2.64, 2.65, 2.67, 2.67, 2.68, 2.68, 2.7, 2.71, 2.71]}, "next_atom_beyond_those_A": 3.76, "Voronoi_volume_A3": 13.4, "from_the_nearest_Rh_site_A": 0.06, "Bader_charge_e": -0.1}, "over_the_lowest_form_eV": {"r²SCAN": 0.0}}], "lowest_form_over_the_lowest_state_of_P_here_eV": {"r²SCAN": 0.0, "PBEsol": 0.0, "RPBE": 0.0}}, {"defect": "P in place of Rh, with one Rh vacancy", "searched": {"PET-MAD": {"starts": 20, "forms": 6, "paths": 21}, "r²SCAN": {"forms": 1, "paths": 2, "further_tops_looked_at": 1}}, "forms": [{"form": "A", "P": {"neighbours_A": {"Rh": [2.26, 2.26, 2.27, 2.27]}, "next_atom_beyond_those_A": 3.0, "Voronoi_volume_A3": 16.0, "from_the_nearest_Rh_site_A": 1.34, "Bader_charge_e": 0.22}, "emptiest_Rh_site_before_it_was_emptied": {"neighbours_A": {"Rh": [2.69, 2.69, 2.69, 2.69, 2.69, 2.69, 2.69, 2.69, 2.69, 2.69, 2.69, 2.69]}, "next_atom_beyond_those_A": 3.8, "Voronoi_volume_A3": 13.7}, "nearest_atom_to_that_site_now_A": 1.35, "P_to_that_A": 1.35, "over_the_lowest_form_eV": {"r²SCAN": 0.0}}], "lowest_form_over_the_lowest_state_of_P_here_eV": {"r²SCAN": 1.33, "PBEsol": 1.72, "RPBE": 1.25}, "main_hops": [{"hop": 1, "between_forms": ["A", "A"], "atoms_that_move_A": [["Rh", 2.58], ["Rh", 2.58], ["P", 1.9]], "P_at_the_top": {"neighbours_A": {"Rh": [2.22, 2.33, 2.33, 2.4, 2.4, 2.63, 2.67, 2.67]}, "next_atom_beyond_those_A": 2.9, "Voronoi_volume_A3": 12.1, "Bader_charge_e": 0.1}, "top_over_its_two_ends_eV": {"r²SCAN": [0.74, 0.74]}, "top_over_the_lowest_form_eV": {"r²SCAN": 0.74}}], "lowest_route_in_any_direction": {"hops_in_a_repeat": 2, "repeat_A": 3.8, "highest_hop": 1, "migration_barrier_eV": {"r²SCAN": 0.74, "PBEsol": 0.79, "RPBE": 0.65}}}, {"defect": "P as an interstitial, or on a site beside an interstitial Rh atom", "searched": {"PET-MAD": {"starts": 41, "forms": 2, "paths": 21}, "r²SCAN": {"forms": 2, "paths": 3}}, "forms": [{"form": "A", "P": {"neighbours_A": {"Rh": [2.15, 2.15, 2.15, 2.15, 2.15, 2.15]}, "next_atom_beyond_those_A": 3.33, "Voronoi_volume_A3": 9.9, "from_the_nearest_Rh_site_A": 1.9, "Bader_charge_e": 0.57}, "over_the_lowest_form_eV": {"r²SCAN": 0.0}}, {"form": "B", "P": {"neighbours_A": {"Rh": [2.06, 2.06, 2.06, 2.06]}, "next_atom_beyond_those_A": 3.16, "Voronoi_volume_A3": 11.9, "from_the_nearest_Rh_site_A": 1.64, "Bader_charge_e": 0.93}, "over_the_lowest_form_eV": {"r²SCAN": 2.03}}], "lowest_form_over_the_lowest_state_of_P_here_eV": {"r²SCAN": 1.03, "PBEsol": 1.43, "RPBE": 0.8}, "main_hops": [{"hop": 1, "between_forms": ["A", "B"], "atoms_that_move_A": [["P", 1.64]], "P_at_the_top": {"neighbours_A": {"Rh": [2.03, 2.03, 2.03, 2.19]}, "next_atom_beyond_those_A": 2.81, "Voronoi_volume_A3": 11.4, "Bader_charge_e": 0.9}, "top_over_its_two_ends_eV": {"r²SCAN": [2.13, 0.11]}, "top_over_the_lowest_form_eV": {"r²SCAN": 2.13}}], "lowest_route_in_any_direction": {"hops_in_a_repeat": 2, "repeat_A": 2.69, "highest_hop": 1, "migration_barrier_eV": {"r²SCAN": 2.13, "PBEsol": 2.21, "RPBE": 1.97}}}], "at_the_interface": [{"defect": "P on a site", "searched": {"PET-MAD": {"starts": 28, "forms": 12}, "r²SCAN": {"forms": 2}}, "forms": [{"form": "A", "P": {"height_A": -1.65, "neighbours_A": {"Rh": [2.3, 2.34, 2.35, 2.53, 2.63, 2.67, 2.75, 2.77, 2.87], "Ta": [2.48]}, "next_atom_beyond_those_A": 3.53, "Voronoi_volume_A3": 12.6, "from_the_nearest_Rh_site_A": 0.49, "Bader_charge_e": -0.22}, "over_the_lowest_form_eV": {"r²SCAN": 0.0}}, {"form": "B", "P": {"height_A": -1.62, "neighbours_A": {"Rh": [2.3, 2.34, 2.41, 2.42, 2.46, 2.62, 2.7, 2.93, 2.93], "Ta": [2.52]}, "next_atom_beyond_those_A": 3.47, "Voronoi_volume_A3": 12.4, "from_the_nearest_Rh_site_A": 0.56, "Bader_charge_e": -0.19}, "over_the_lowest_form_eV": {"r²SCAN": 0.08}}], "lowest_form_over_the_lowest_state_of_P_here_eV": {"r²SCAN": 0.0, "PBEsol": 0.0, "RPBE": 0.0}}, {"defect": "P in place of Rh, with one Rh vacancy", "searched": {"PET-MAD": {"starts": 292, "forms": 195, "paths": 706}, "r²SCAN": {"forms": 23, "paths": 19, "further_tops_looked_at": 53}}, "forms": [{"form": "A", "P": {"height_A": -1.66, "neighbours_A": {"Rh": [2.27, 2.3, 2.32, 2.34, 2.35, 2.37, 2.62], "Ta": [2.7]}, "next_atom_beyond_those_A": 3.52, "Voronoi_volume_A3": 11.9, "from_the_nearest_Rh_site_A": 0.52, "Bader_charge_e": -0.05}, "emptiest_Rh_site_before_it_was_emptied": {"height_A": -1.17, "neighbours_A": {"Ta": [2.48, 3.02], "Rh": [2.55, 2.66, 2.69, 2.69, 2.7, 2.72, 2.72, 2.74, 2.76]}, "next_atom_beyond_those_A": 3.37, "Voronoi_volume_A3": 14.3}, "nearest_atom_to_that_site_now_A": 1.54, "P_to_that_A": 2.62, "host_atoms_well_off_their_sites": 2, "over_the_lowest_form_eV": {"r²SCAN": 0.0}}, {"form": "B", "P": {"height_A": -1.32, "neighbours_A": {"Rh": [2.28, 2.3, 2.44, 2.47, 2.53], "Ta": [2.58]}, "next_atom_beyond_those_A": 3.06, "Voronoi_volume_A3": 14.6, "from_the_nearest_Rh_site_A": 0.67, "Bader_charge_e": -0.27}, "emptiest_Rh_site_before_it_was_emptied": {"height_A": -1.17, "neighbours_A": {"Ta": [2.48, 3.02], "Rh": [2.55, 2.66, 2.69, 2.69, 2.7, 2.72, 2.72, 2.74, 2.76]}, "next_atom_beyond_those_A": 3.37, "Voronoi_volume_A3": 14.3}, "nearest_atom_to_that_site_now_A": 2.05, "P_to_that_A": 2.05, "over_the_lowest_form_eV": {"r²SCAN": 0.48}}, {"form": "C", "P": {"height_A": -1.78, "neighbours_A": {"Rh": [2.3, 2.32, 2.34, 2.36, 2.58], "Ta": [2.56]}, "next_atom_beyond_those_A": 2.93, "Voronoi_volume_A3": 14.4, "from_the_nearest_Rh_site_A": 0.73, "Bader_charge_e": -0.14}, "emptiest_Rh_site_before_it_was_emptied": {"height_A": -3.37, "neighbours_A": {"Rh": [2.66, 2.67, 2.67, 2.68, 2.69, 2.69, 2.69, 2.7, 2.7, 2.74, 2.76, 2.77]}, "next_atom_beyond_those_A": 3.76, "Voronoi_volume_A3": 13.9}, "nearest_atom_to_that_site_now_A": 2.2, "P_to_that_A": 2.2, "over_the_lowest_form_eV": {"r²SCAN": 0.88}}, {"form": "D", "P": {"height_A": -1.43, "neighbours_A": {"Rh": [2.29, 2.39, 2.4, 2.4, 2.49]}, "next_atom_beyond_those_A": 2.82, "Voronoi_volume_A3": 14.0, "from_the_nearest_Rh_site_A": 0.36, "Bader_charge_e": -0.17}, "emptiest_Rh_site_before_it_was_emptied": {"height_A": -3.39, "neighbours_A": {"Rh": [2.65, 2.65, 2.66, 2.67, 2.67, 2.67, 2.68, 2.7, 2.7, 2.72, 2.76, 2.79]}, "next_atom_beyond_those_A": 3.75, "Voronoi_volume_A3": 13.8}, "nearest_atom_to_that_site_now_A": 2.37, "P_to_that_A": 2.57, "over_the_lowest_form_eV": {"r²SCAN": 0.88}}, {"form": "E", "P": {"height_A": -1.43, "neighbours_A": {"Rh": [2.35, 2.37, 2.4, 2.42, 2.45]}, "next_atom_beyond_those_A": 2.84, "Voronoi_volume_A3": 14.2, "from_the_nearest_Rh_site_A": 0.33, "Bader_charge_e": -0.19}, "emptiest_Rh_site_before_it_was_emptied": {"height_A": -3.37, "neighbours_A": {"Rh": [2.66, 2.67, 2.67, 2.68, 2.69, 2.69, 2.69, 2.7, 2.7, 2.74, 2.76, 2.77]}, "next_atom_beyond_those_A": 3.76, "Voronoi_volume_A3": 13.9}, "nearest_atom_to_that_site_now_A": 2.5, "P_to_that_A": 2.5, "over_the_lowest_form_eV": {"r²SCAN": 0.98}}, {"form": "F", "P": {"height_A": -1.59, "neighbours_A": {"Rh": [2.24, 2.26, 2.3, 2.31, 2.35, 2.39]}, "next_atom_beyond_those_A": 2.76, "Voronoi_volume_A3": 11.9, "from_the_nearest_Rh_site_A": 0.62, "Bader_charge_e": 0.02}, "emptiest_Rh_site_before_it_was_emptied": {"height_A": -1.07, "neighbours_A": {"Ta": [2.47, 3.15, 3.15, 3.32], "Rh": [2.63, 2.65, 2.7, 2.71, 2.73, 2.74, 2.74, 2.79, 2.79]}, "next_atom_beyond_those_A": 3.81, "Voronoi_volume_A3": 14.6}, "nearest_atom_to_that_site_now_A": 2.09, "P_to_that_A": 3.1, "host_atoms_well_off_their_sites": 1, "over_the_lowest_form_eV": {"r²SCAN": 1.03}}], "main_hops": [{"hop": 1, "between_forms": ["B", "F"], "atoms_that_move_A": [["Rh", 1.95], ["P", 1.15]], "P_at_the_top": {"height_A": -1.57, "neighbours_A": {"Rh": [2.27, 2.28, 2.3, 2.31, 2.36, 2.55, 2.79], "Ta": [2.83]}, "next_atom_beyond_those_A": 3.09, "Voronoi_volume_A3": 12.6, "Bader_charge_e": -0.02}, "top_over_its_two_ends_eV": {"r²SCAN": [0.92, 0.38]}, "top_over_the_lowest_form_eV": {"r²SCAN": 1.4}}, {"hop": 2, "between_forms": ["C", "E"], "atoms_that_move_A": [["P", 2.64], ["Rh", 2.03]], "P_at_the_top": {"height_A": -3.65, "neighbours_A": {"Rh": [2.3, 2.34, 2.42, 2.44, 2.49, 2.57, 2.57, 2.81, 2.85]}, "next_atom_beyond_those_A": 3.04, "Voronoi_volume_A3": 12.6, "Bader_charge_e": 0.0}, "top_over_its_two_ends_eV": {"r²SCAN": [0.9, 0.8]}, "top_over_the_lowest_form_eV": {"r²SCAN": 1.78}}, {"hop": 3, "between_forms": ["E", "D"], "atoms_that_move_A": [["Rh", 2.5]], "Rh_at_the_top": {"height_A": -3.1, "neighbours_A": {"P": [2.23], "Rh": [2.5, 2.53, 2.64, 2.73]}, "next_atom_beyond_those_A": 3.01, "Voronoi_volume_A3": 17.3, "Bader_charge_e": -0.01}, "top_over_its_two_ends_eV": {"r²SCAN": [1.02, 1.11]}, "top_over_the_lowest_form_eV": {"r²SCAN": 1.99}}], "lowest_route_along_[-101]": {"highest_hop": 1, "migration_barrier_eV": {"r²SCAN": 1.4, "PBEsol": 1.31, "RPBE": 1.31}}, "lowest_route_along_[1-21]": {"hops_in_a_repeat": 10, "repeat_A": {"[-101]": 1.34, "[1-21]": 6.98}, "highest_hop": 3, "migration_barrier_eV": {"r²SCAN": 1.99, "PBEsol": 2.04, "RPBE": 1.9}}}, {"defect": "P as an interstitial, or on a site beside an interstitial Rh atom", "not_calculated": "The learned potential put this defect's forms, and any routes that it found, over 1 eV above another's."}], "result": {"in the perfect crystal": {"carried_in_r²SCAN_by": "P in place of Rh, with one Rh vacancy", "activation_energy_eV": {"r²SCAN": 2.07, "PBEsol": 2.51, "RPBE": 1.89}}, "along [-101]": {"carried_in_r²SCAN_by": "P in place of Rh, with one Rh vacancy", "activation_energy_eV": {"r²SCAN": 2.22, "PBEsol": 2.45, "RPBE": 2.07}}, "along [1-21]": {"carried_in_r²SCAN_by": "P in place of Rh, with one Rh vacancy", "activation_energy_eV": {"r²SCAN": 2.81, "PBEsol": 3.18, "RPBE": 2.66}}, "segregation_energy_eV_negative_if_bound": {"r²SCAN": -0.87, "PBEsol": -0.85, "RPBE": -0.86}, "easiest_top_over_the_lowest_state_in_the_perfect_crystal_eV": {"r²SCAN": 1.35, "PBEsol": 1.6, "RPBE": 1.21}, "easiest_direction_less_the_perfect_crystal_eV": {"r²SCAN": 0.15, "PBEsol": -0.06, "RPBE": 0.18}, "agreement": "The methods disagree on the sign. In PBEsol the activation energy is lower along the interface. In r²SCAN and RPBE the activation energy is higher along the interface. They span 0.24 eV, or 133% of the largest.", "with_the_segregation_energy_counted": {"about": "That difference plus the segregation energy is the change in the activation energy of the flux of P, while it's dilute and in equilibrium with the perfect crystal. A strongly bound one soon fills its sites, and then gains less.", "easiest_direction_less_the_perfect_crystal_eV": {"r²SCAN": -0.72, "PBEsol": -0.91, "RPBE": -0.68}, "agreement": "The methods agree on the sign. In r²SCAN, PBEsol and RPBE that flux has a lower activation energy along the interface. They span 0.23 eV, or 25% of the largest."}, "log10_rates": {"about": "The common logarithm of (kT/h) exp(−E/kT), per second, with that activation energy as E. The prefactor is assumed, and entropies and correlation are left out, so it may be off by a few powers of ten.", "at_100_C": {"easiest direction": {"r²SCAN": -17.1, "PBEsol": -20.2, "RPBE": -15.1, "spread": 5.1}, "perfect crystal": {"r²SCAN": -15.1, "PBEsol": -21.0, "RPBE": -12.6, "spread": 8.4}}, "at_400_C": {"easiest direction": {"r²SCAN": -3.5, "PBEsol": -5.2, "RPBE": -2.4, "spread": 2.8}, "perfect crystal": {"r²SCAN": -2.4, "PBEsol": -5.6, "RPBE": -1.0, "spread": 4.6}}}}, "structures": {"of": "P in place of Rh, with one Rh vacancy, at the interface, relaxed in r²SCAN", "cell_A": [[-4.0309, 6.9817, 0.0], [-6.7181, -6.9817, 0.0], [-1.6862, 0.5122, 24.852]], "interface_at_z_A": 12.43, "symbols": "Ta Ta Ta Ta Ta Ta Ta Ta Ta Ta Rh Rh Rh Rh Rh Rh Rh Rh Rh Rh Rh Rh Ta Ta Ta Ta Ta Ta Ta Ta Ta Ta Ta Ta Ta Ta Ta Ta Ta Ta Ta Ta Ta Ta Ta Ta Ta Ta Ta Ta Ta Ta Rh Rh Rh Rh Rh Rh Rh Rh Rh Rh Rh Rh Rh Rh Rh Rh Rh Rh Rh Rh Rh Rh Rh Rh Rh Rh Rh Rh Rh Rh Rh Rh Rh Rh Rh Rh Rh Rh Rh Rh Rh Rh Rh Rh Rh Rh Rh Rh Rh Rh Rh Rh Rh Rh Rh Rh Rh Rh Rh Rh Rh Rh Rh Rh Rh Rh Rh Rh Rh Rh P", "lowest_form_A": [[-5.62, 4.93, 20.62], [-2.61, 3.49, 20.65], [-4.97, 2.07, 20.65], [-2.05, 0.76, 20.64], [-3.1, 6.23, 20.65], [-0.24, 4.93, 20.62], [2.76, 3.49, 20.65], [0.41, 2.07, 20.65], [3.33, 0.76, 20.64], [2.27, 6.23, 20.65], [-6.14, 2.27, 22.87], [-1.98, 4.61, 22.89], [-3.42, 6.97, 22.97], [-4.62, 4.54, 22.84], [-0.7, 6.81, 22.94], [-3.37, 2.2, 22.88], [-0.76, 2.27, 22.87], [3.39, 4.61, 22.89], [1.96, 6.97, 22.97], [0.76, 4.54, 22.84], [4.68, 6.81, 22.94], [2.01, 2.2, 22.88], [-4.48, 6.89, 13.44], [-1.53, 5.49, 13.66], [-3.95, 4.13, 13.56], [-1.02, 2.68, 13.44], [-3.5, 1.36, 13.64], [-3.08, 6.25, 15.9], [-5.51, 4.85, 15.89], [-2.52, 3.44, 15.9], [-4.97, 2.08, 15.92], [-1.98, 0.65, 15.88], [-1.64, 5.56, 18.27], [-4.06, 4.18, 18.26], [-1.07, 2.76, 18.27], [-3.5, 1.39, 18.27], [-4.58, 6.96, 18.27], [0.82, 6.96, 13.48], [3.79, 5.6, 13.47], [1.39, 4.13, 13.56], [4.35, 2.8, 13.48], [1.96, 1.33, 13.52], [2.29, 6.26, 15.88], [-0.1, 4.84, 15.94], [2.84, 3.46, 15.89], [0.44, 2.06, 15.88], [3.38, 0.66, 15.89], [3.74, 5.57, 18.26], [1.32, 4.18, 18.26], [4.29, 2.77, 18.27], [1.87, 1.38, 18.27], [0.8, 6.97, 18.28], [-3.08, 1.0, 0.32], [-4.38, 3.31, 0.28], [-0.39, 5.64, 0.32], [-1.69, 3.28, 0.3], [-3.04, 5.62, 0.31], [-0.37, 0.96, 0.31], [-1.73, 0.22, 2.5], [-3.06, 2.55, 2.49], [-4.41, 4.86, 2.5], [-0.37, 2.54, 2.49], [-1.72, 4.86, 2.5], [-4.42, 0.21, 2.5], [-4.42, 6.43, 4.7], [-1.74, 1.78, 4.68], [-3.08, 4.1, 4.7], [-4.44, 1.78, 4.67], [-0.39, 4.1, 4.7], [-1.73, 6.43, 4.7], [-3.09, 5.67, 6.88], [-0.42, 1.03, 6.85], [-1.77, 3.35, 6.9], [-3.12, 1.03, 6.85], [-4.45, 3.32, 6.89], [-0.4, 5.65, 6.9], [-1.75, 4.9, 9.14], [-4.45, 0.32, 9.1], [-0.46, 2.65, 9.09], [-0.44, 7.2, 9.04], [-3.13, 2.56, 9.13], [-4.45, 4.9, 9.04], [-0.1, 4.64, 11.51], [-2.33, 6.37, 11.45], [-4.61, 1.98, 11.4], [-2.1, 0.97, 11.5], [-2.54, 3.67, 11.46], [2.3, 1.0, 0.33], [0.99, 3.31, 0.28], [4.99, 5.64, 0.32], [3.69, 3.28, 0.3], [2.33, 5.61, 0.31], [5.0, 0.96, 0.3], [3.65, 0.22, 2.5], [2.31, 2.55, 2.5], [0.96, 4.87, 2.51], [5.0, 2.54, 2.49], [3.65, 4.86, 2.5], [0.96, 0.21, 2.5], [0.95, 6.43, 4.71], [3.64, 1.79, 4.7], [2.29, 4.1, 4.71], [0.95, 1.79, 4.7], [4.97, 4.1, 4.7], [3.64, 6.43, 4.69], [2.29, 5.68, 6.92], [4.96, 1.02, 6.92], [3.62, 3.35, 6.92], [2.3, 1.02, 6.86], [0.93, 3.35, 6.92], [4.96, 5.66, 6.87], [3.58, 4.92, 9.16], [0.91, 0.31, 9.02], [4.89, 2.6, 9.16], [4.93, 7.24, 8.98], [2.24, 2.56, 9.12], [0.96, 4.94, 9.14], [5.24, 4.56, 11.45], [0.57, 1.87, 11.39], [2.19, 6.23, 11.45], [3.67, 1.14, 11.41], [2.75, 3.61, 11.47], [-4.48, 6.52, 10.76]], "top_of_the_easiest_route_A": [[-5.62, 4.93, 20.62], [-2.61, 3.49, 20.65], [-4.97, 2.07, 20.65], [-2.05, 0.76, 20.64], [-3.1, 6.23, 20.65], [-0.24, 4.93, 20.62], [2.76, 3.49, 20.65], [0.41, 2.07, 20.65], [3.33, 0.76, 20.64], [2.27, 6.23, 20.65], [-6.14, 2.27, 22.87], [-1.98, 4.61, 22.89], [-3.42, 6.97, 22.97], [-4.62, 4.54, 22.84], [-0.7, 6.81, 22.94], [-3.37, 2.2, 22.88], [-0.76, 2.27, 22.87], [3.39, 4.61, 22.89], [1.96, 6.97, 22.97], [0.76, 4.54, 22.84], [4.68, 6.81, 22.94], [2.01, 2.2, 22.88], [-4.57, 7.12, 13.51], [-1.55, 5.81, 12.84], [-4.03, 4.29, 13.58], [-1.14, 2.97, 13.58], [-3.42, 1.45, 13.57], [-3.07, 6.39, 15.8], [-5.5, 4.95, 15.94], [-2.6, 3.55, 15.94], [-4.97, 2.16, 15.95], [-2.0, 0.77, 15.93], [-1.66, 5.64, 18.24], [-4.07, 4.23, 18.26], [-1.09, 2.83, 18.27], [-3.52, 1.42, 18.29], [-4.58, 7.02, 18.27], [0.81, 7.2, 13.58], [3.77, 5.61, 13.62], [1.25, 4.43, 13.57], [4.3, 2.91, 13.59], [1.86, 1.68, 13.52], [2.25, 6.36, 15.94], [-0.23, 5.01, 15.85], [2.77, 3.58, 15.95], [0.38, 2.2, 15.91], [3.34, 0.83, 15.9], [3.73, 5.62, 18.28], [1.28, 4.24, 18.26], [4.28, 2.83, 18.3], [1.85, 1.45, 18.26], [0.77, 7.02, 18.28], [-3.05, 0.96, 0.32], [-4.36, 3.27, 0.27], [-0.37, 5.6, 0.32], [-1.66, 3.24, 0.3], [-3.02, 5.57, 0.3], [-0.35, 0.92, 0.3], [-1.69, 0.15, 2.5], [-3.03, 2.48, 2.48], [-4.38, 4.79, 2.49], [-0.34, 2.47, 2.49], [-1.69, 4.79, 2.5], [-4.38, 0.14, 2.5], [-4.38, 6.33, 4.67], [-1.69, 1.69, 4.68], [-3.03, 4.0, 4.69], [-4.39, 1.68, 4.67], [-0.34, 4.01, 4.69], [-1.68, 6.33, 4.68], [-3.02, 5.53, 6.85], [-0.36, 0.9, 6.83], [-1.69, 3.22, 6.91], [-3.06, 0.91, 6.84], [-4.39, 3.21, 6.89], [-0.34, 5.54, 6.89], [-1.65, 4.78, 9.14], [-4.42, 0.13, 9.09], [-0.34, 2.44, 9.08], [-0.35, 7.08, 9.09], [-3.05, 2.43, 9.12], [-4.3, 4.76, 9.08], [-0.21, 3.92, 11.31], [-3.01, 7.1, 8.9], [-4.53, 1.66, 11.35], [-1.46, 1.58, 11.39], [-2.82, 3.84, 11.43], [2.33, 0.96, 0.32], [1.01, 3.27, 0.28], [5.0, 5.6, 0.32], [3.71, 3.24, 0.3], [2.35, 5.57, 0.3], [5.02, 0.92, 0.3], [3.68, 0.15, 2.5], [2.35, 2.48, 2.49], [1.0, 4.8, 2.5], [5.04, 2.47, 2.48], [3.69, 4.8, 2.5], [1.0, 0.14, 2.49], [1.0, 6.34, 4.69], [3.68, 1.69, 4.69], [2.34, 4.01, 4.69], [1.0, 1.69, 4.67], [5.02, 4.0, 4.7], [3.68, 6.34, 4.69], [2.35, 5.56, 6.9], [5.02, 0.91, 6.9], [3.68, 3.23, 6.91], [2.36, 0.9, 6.86], [1.01, 3.21, 6.89], [5.03, 5.55, 6.87], [3.68, 4.77, 9.11], [4.99, 2.47, 9.12], [5.02, 7.13, 9.0], [2.33, 2.4, 9.17], [1.03, 4.72, 9.06], [5.13, 4.12, 11.38], [3.68, 6.45, 11.31], [1.08, 0.43, 11.39], [0.99, 6.2, 11.28], [3.55, 1.4, 11.44], [2.5, 3.86, 11.46], [-4.77, 6.17, 10.85]]}, "notes_on_the_results": {"doubts": ["For P in place of Rh, with one Rh vacancy, at the interface: in this narrow cell it can travel through its periodic image, by a closed row of displaced atoms or by leaving a part of itself behind, which is no lone defect's route. Such forms, and the hops whose proposed paths do so, were set aside. ", "For P in place of Rh, with one Rh vacancy, at the interface: the host can rebuild around it into a structure that is 1.56 eV lower in r²SCAN, at the relaxations' settings. That was set aside, so its forms here are only metastable, and a route through rebuilt ones might have a lower top."]}, "run_times": ["search for forms and paths on the learned potential PET-MAD, 36 runs (107 to 124 atoms): 3 to 3,092 s each on 8 vCPUs (AMD EPYC, Intel Xeon).", "search for forms and paths on the learned potential PET-MAD, 3 runs (123 to 125 atoms): 3,847 to 5,051 s each on 16 vCPUs (AMD EPYC).", "force constants on the learned potential PET-MAD, from which DFT's optimiser starts, 23 runs (123 to 124 atoms): 35 to 316 s each on 8 vCPUs (AMD EPYC, Intel Xeon).", "r²SCAN relaxations of forms, paths and saddles in the DFT code, 30 runs (123 to 124 atoms): 14 to 233 s each on one H100.", "r²SCAN single point, with a search for lower electronic states, in the DFT code, 17 runs (107 to 124 atoms): 33 to 64 s each on one H100.", "PBEsol stresses of the perfect crystal, for its lattice, in the DFT code (1 atoms): 6 s on 16 vCPUs (AMD EPYC).", "PBEsol single point, with a search for lower electronic states, in the DFT code, 4 runs (123 to 124 atoms): 26 to 34 s each on one H100.", "RPBE stresses of the perfect crystal, for its lattice, in the DFT code (1 atoms): 5 s on 16 vCPUs (AMD EPYC).", "RPBE single point, with a search for lower electronic states, in the DFT code, 4 runs (123 to 124 atoms): 27 to 35 s each on one H100.", "r²SCAN single point, with a search for lower electronic states, in the DFT code, 2 runs (108 to 124 atoms): 39 to 58 s each on one H200.", "PBEsol single point, with a search for lower electronic states, in the DFT code (124 atoms): 27 s on one H200.", "RPBE single point, with a search for lower electronic states, in the DFT code (124 atoms): 33 s on one H200.", "r²SCAN relaxations of forms, paths and saddles in the DFT code, 11 runs (107 to 109 atoms): 252 to 2,412 s each on 8 vCPUs (AMD EPYC, Intel Xeon).", "PBEsol single point, with a search for lower electronic states, in the DFT code, 6 runs (107 to 109 atoms): 139 to 561 s each on 8 vCPUs (AMD EPYC, AMD EPYC 9755).", "RPBE single point, with a search for lower electronic states, in the DFT code, 6 runs (107 to 109 atoms): 259 to 474 s each on 8 vCPUs (AMD EPYC, AMD EPYC 9755)."]}